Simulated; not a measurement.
{"material": "amorphous C₅₈H₂₃Si₁₃N₆ at 2.253 g/cm³", "nominal_atomic_percent": {"C": 58.0, "H": 23.0, "N": 6.0, "Si": 13.0}, "how_its_cells_were_made": "Learned potentials (NEPs) cooled 6 melts of about 118 atoms (starting temperature 4000 K) at 8.8 to 140 K/ps, at the stated density. Of several coolings of each, the amorphous one of lowest energy was annealed by the learned potential PET-MAD. The amorphous ones were 5 from NEP89. VASP, in r²SCAN+rVV10 without spin, then relaxed each glass's atoms at 0 K. Springs hindered gas molecules from forming while it was hot. The density is an input. So fast a quench leaves far more dangling bonds than a real film has, and the composition may really crystallise or unmix.", "remarks": ["Some of these results are doubtful; see the notes after them."], "cell": "Number 1 of 5. One cell's values scatter about the glass's.", "atoms_in_the_cell": {"C": 68, "H": 27, "N": 7, "Si": 15}, "structure": {"method": "A learned potential's quench, last relaxed in r²SCAN+rVV10 by our DFT code.", "cubic_cell_side_angstrom": 10.016, "positions_angstrom": {"C": [[1.94, 2.12, 8.79], [7.81, 0.87, 4.24], [4.98, 7.64, 6.58], [2.53, 8.3, 4.82], [0.28, 0.85, 3.26], [0.15, 2.56, 7.37], [2.32, 0.14, 7.42], [1.15, 5.67, 8.75], [6.45, 8.28, 0.26], [9.92, 3.83, 4.77], [0.79, 8.87, 8.97], [0.48, 9.44, 3.11], [5.89, 9.66, 9.93], [9.88, 5.84, 3.29], [0.35, 2.02, 8.81], [6.65, 4.81, 1.31], [1.35, 4.47, 8.24], [5.07, 9.18, 3.57], [2.01, 0.71, 1.99], [0.45, 4.53, 5.87], [2.38, 3.57, 8.88], [0.97, 5.94, 2.16], [7.68, 6.39, 7.51], [0.28, 6.6, 4.52], [8.61, 2.45, 2.4], [3.69, 3.92, 8.13], [9.58, 1.88, 6.34], [6.42, 4.09, 9.99], [8.03, 4.9, 1.99], [4.17, 1.18, 6.41], [7.02, 4.56, 8.88], [4.82, 7.53, 2.01], [3.24, 9.51, 5.13], [0.69, 3.88, 7.08], [2.82, 1.21, 8.31], [5.35, 3.01, 9.82], [3.89, 6.69, 1.2], [6.18, 8.07, 1.77], [1.63, 9.41, 2.1], [9.61, 4.42, 3.6], [9.74, 2.71, 0.05], [9.2, 1.93, 1.06], [7.94, 5.78, 8.82], [7.5, 9.79, 3.22], [8.72, 3.9, 2.59], [9.84, 2.37, 4.93], [4.35, 8.02, 3.17], [0.34, 8.8, 6.58], [0.62, 5.94, 5.66], [3.05, 0.29, 6.25], [3.53, 7.36, 8.91], [0.48, 7.08, 1.32], [6.31, 9.2, 2.86], [8.6, 6.25, 2.5], [8.24, 7.41, 6.77], [4.29, 1.53, 7.88], [1.26, 9.27, 7.61], [4.84, 2.91, 8.33], [9.1, 1.62, 3.75], [9.09, 7.32, 1.48], [9.28, 8.24, 7.26], [9.35, 8.43, 8.7], [3.21, 7.52, 0.17], [9.06, 0.51, 0.83], [3.25, 7.4, 3.87], [4.48, 9.93, 4.56], [5.03, 0.99, 5.32], [7.59, 7.38, 5.42]], "H": [[6.42, 5.85, 1.05], [0.89, 5.01, 1.57], [2.89, 2.22, 3.96], [0.52, 6.43, 8.32], [7.72, 9.67, 7.98], [6.03, 5.72, 3.69], [8.21, 6.8, 4.76], [0.89, 2.11, 4.83], [4.96, 9.78, 0.48], [0.96, 6.51, 6.5], [1.67, 5.92, 9.66], [4.34, 6.68, 8.63], [7.32, 8.34, 4.98], [5.79, 7.55, 9.79], [3.0, 7.84, 8.11], [4.36, 5.84, 0.69], [2.8, 1.1, 1.35], [4.01, 4.86, 8.59], [6.83, 7.28, 2.13], [5.74, 2.05, 0.15], [7.55, 2.18, 2.3], [2.48, 3.86, 9.94], [7.88, 6.68, 3.18], [8.98, 5.43, 8.9], [4.51, 3.23, 0.48], [9.73, 3.79, 0.11], [6.59, 0.4, 0.28]], "N": [[7.08, 2.69, 6.14], [5.15, 8.68, 7.28], [7.19, 0.43, 7.61], [1.21, 1.58, 2.66], [5.49, 4.86, 6.33], [3.72, 4.62, 2.94], [5.48, 3.11, 3.68]], "Si": [[5.57, 0.03, 8.14], [3.42, 6.9, 5.75], [8.14, 7.48, 9.81], [8.91, 9.26, 2.12], [7.92, 1.16, 6.28], [6.35, 2.07, 4.69], [0.71, 8.4, 4.74], [6.3, 6.36, 6.34], [5.51, 4.61, 2.84], [9.68, 0.29, 9.24], [3.76, 4.56, 6.26], [1.63, 8.34, 0.58], [2.82, 6.04, 2.63], [6.3, 3.68, 7.33], [3.78, 3.37, 4.17]]}}, "density": {"method": "It's an input.", "g_per_cm3": 2.25}, "pressure": {"method": "The static pressure at that density, in r²SCAN+rVV10 by our DFT code.", "known_error": "It was within 1.5 GPa of VASP's in 19 films. It depends on the quench, and isn't a prediction of a deposited film's stress.", "gpa": 2.6}, "thermal_conductivity": {"method": "Calculated by the harmonic theory of Allen and Feldman, in r²SCAN+rVV10 without spin, by our plane-wave PAW DFT code. That relaxed the cell's atoms again at its volume, to 0.003 eV/Å, and found its force constants by perturbation theory, at 500 eV and the k-point (¼, ¼, ¼). They were interpolated to 4×4×4 wavevectors. The long-ranged forces of the Born charges are left out in this cell, where the filled and empty levels at that k-point, which may be a defect's, lie within 0.5 eV, and the levels there are smeared by 0.05 eV. A mode's diffusivity sums its couplings to the others by the heat flux, and we gave that sum's delta function a Gaussian's standard deviation of 2.3 meV, which is four spacings of the lower half of the modes. The modes have Bose–Einstein statistics, and the structure is frozen at every temperature. Anharmonicity, the long free paths of sound waves, any electrons' heat and a film's interfaces are left out.", "known_error": "It failed its check, and can read far too low. For 17 films of silicon nitride, silicon and carbon at room temperature, it gave a median 0.7 of the measured value, and 0.4 to 1.0 for eight in ten. It told them apart no better than one constant does. Hydrogenated silicon came out at a third of the measured value, and a bulk diamond-like carbon at under a tenth. Three carbon films read 0.8 to 1.5 at room temperature, and 0.4 to 0.9 at 100 K.", "cautions": ["Some of these results are doubtful; see the notes after them."], "at_300_k_w_per_m_k": 0.999, "along_x_y_and_z_at_300_k_w_per_m_k": [0.952, 0.96, 1.08], "by_temperature_w_per_m_k": {"100 K": 0.367, "150 K": 0.587, "200 K": 0.762, "250 K": 0.896, "300 K": 0.999, "400 K": 1.14, "500 K": 1.22, "600 K": 1.28}, "notes_on_the_results": {"cautions": ["In this cell, halving or doubling the Gaussian changes the value at 100 K by 13%."]}}, "notes_on_the_results": {"remarks": ["1 of the 6 melts ended with crystallites or stacked layers, and is left out."]}, "run_times": ["r²SCAN+rVV10 relaxation, perturbation theory and Allen–Feldman sums in our DFT code (117 atoms): 441 s on 16 vCPUs (AMD EPYC)."]}